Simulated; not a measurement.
{"formula": "PdCu3", "space_group": "Pm-3m", "property": "formation and cohesive energy", "units": {"formation energy": "eV per atom", "cohesive energy": "eV per atom"}, "notes": ["The measured volume is a single paper's, mostly at room temperature, and other papers' can differ from it by 1 or 2%.", "These energies are for 0 K, without zero-point motion, and without spin–orbit coupling unless their method names it.", "The starting structure is a measured one from the Crystallography Open Database, with 4 atoms in the primitive cell.", "A method without structure_from relaxed the crystal itself. Its time sums all of its runs on this crystal, with any search of magnetic orders. A method with structure_from starts from that ground state, whose runs its time leaves out, and so does one with relaxed_again_from, which then relaxes the crystal by its own method. Runs on elements and free atoms, which many crystals share, are mostly left out too. Machines differ, so like runs' times can differ severalfold. K-points are counted before symmetry."], "calculated": {"learned potentials": [{"method": "MACE-MPA-0 (a learned potential that was trained on PBE), at its own relaxed structure and not DFT's", "program": "UPET 0.3.1; MACE 0.3.16; ASE 3.30", "values": {"formation energy": -0.107}, "vCPU_hours": 0.52, "longest_run": "The learned potentials MACE-MPA-0, PET-MAD, PET-OMat and PET-OMATPES, relaxation in each (20 atoms): 29 s on 4 vCPUs (AMD EPYC)", "time_is_shared_with": ["PET-MAD", "PET-OMATPES", "PET-OMat"]}, {"method": "PET-MAD (a learned potential that was trained on r²SCAN), at its own relaxed structure and not DFT's", "program": "UPET 0.3.1; MACE 0.3.16; ASE 3.30", "values": {"formation energy": -0.104}, "vCPU_hours": 0.52, "longest_run": "The learned potentials MACE-MPA-0, PET-MAD, PET-OMat and PET-OMATPES, relaxation in each (20 atoms): 29 s on 4 vCPUs (AMD EPYC)", "time_is_shared_with": ["PET-OMATPES", "PET-OMat", "MACE-MPA-0"]}, {"method": "PET-OMat (a learned potential that was trained on PBE), at its own relaxed structure and not DFT's", "program": "UPET 0.3.1; MACE 0.3.16; ASE 3.30", "values": {"formation energy": -0.107}, "vCPU_hours": 0.52, "longest_run": "The learned potentials MACE-MPA-0, PET-MAD, PET-OMat and PET-OMATPES, relaxation in each (20 atoms): 29 s on 4 vCPUs (AMD EPYC)", "time_is_shared_with": ["PET-MAD", "PET-OMATPES", "MACE-MPA-0"]}, {"method": "PET-OMATPES (a learned potential that was trained on r²SCAN), at its own relaxed structure and not DFT's", "program": "UPET 0.3.1; MACE 0.3.16; ASE 3.30", "values": {"formation energy": -0.1}, "vCPU_hours": 0.52, "longest_run": "The learned potentials MACE-MPA-0, PET-MAD, PET-OMat and PET-OMATPES, relaxation in each (20 atoms): 29 s on 4 vCPUs (AMD EPYC)", "time_is_shared_with": ["PET-MAD", "PET-OMat", "MACE-MPA-0"]}], "the local density approximation": [{"method": "LDA", "program": "our DFT code", "notes": ["Its PAW files were made for PBE, and in tests two programs' LDA formation energies typically differed by 0.01 eV per atom, and by 0.02 in oxides."], "values": {"formation energy": -0.093}, "volume_above_measured_percent": -6.2, "vCPU_hours": 0.034, "longest_run": "Our DFT code, LDA relaxation (4 atoms, 4,394 k-points, 5 steps): 9 s on 4 vCPUs (AMD EPYC)"}], "GGAs": [{"method": "AM05", "program": "VASP 6.6.1", "values": {"formation energy": -0.099}, "volume_above_measured_percent": -3.0}, {"method": "BLYP", "program": "our DFT code", "notes": ["Its formation energy is from fcc Pd (space group Fm-3m, ferromagnetic in BLYP, unlike the real metal) and fcc Cu (space group Fm-3m)."], "values": {"formation energy": -0.107}, "volume_above_measured_percent": 8.8, "vCPU_hours": 0.032, "longest_run": "Our DFT code, BLYP relaxation (4 atoms, 4,000 k-points, 4 steps): 7 s on 4 vCPUs (AMD EPYC)"}, {"method": "PBE", "program": "VASP 6.6.1", "notes": ["Its formation energy is from fcc Pd (space group Fm-3m, ferromagnetic in PBE, unlike the real metal) and fcc Cu (space group Fm-3m)."], "values": {"formation energy": -0.102}, "volume_above_measured_percent": 2.5}, {"method": "PBE", "program": "our DFT code", "values": {"formation energy": -0.098}, "volume_above_measured_percent": 2.4, "vCPU_hours": 0.032, "longest_run": "Our DFT code, PBE relaxation (4 atoms, 4,394 k-points, 4 steps): 8 s on 4 vCPUs (AMD EPYC)"}, {"method": "PBEsol", "program": "our DFT code", "values": {"formation energy": -0.094}, "volume_above_measured_percent": -2.9, "vCPU_hours": 0.033, "longest_run": "Our DFT code, PBEsol relaxation (4 atoms, 4,394 k-points, 4 steps): 7 s on 4 vCPUs (AMD EPYC)"}, {"method": "PBEsol", "program": "VASP 6.6.1", "values": {"formation energy": -0.098}, "volume_above_measured_percent": -2.7, "notes_on_the_results": {"notes": ["Its formation energy is from fcc Pd (space group Fm-3m, ferromagnetic in PBEsol, unlike the real metal) and fcc Cu (space group Fm-3m)."]}}, {"method": "revPBE", "program": "our DFT code", "values": {"formation energy": -0.1}, "volume_above_measured_percent": 4.9, "vCPU_hours": 0.033, "longest_run": "Our DFT code, revPBE relaxation (4 atoms, 4,000 k-points, 4 steps): 7 s on 4 vCPUs (AMD EPYC)", "notes_on_the_results": {"notes": ["Its formation energy is from fcc Pd (space group Fm-3m, ferromagnetic in revPBE, unlike the real metal) and fcc Cu (space group Fm-3m)."]}}, {"method": "RPBE", "program": "our DFT code", "notes": ["Its formation energy is from fcc Pd (space group Fm-3m, ferromagnetic in RPBE, unlike the real metal) and fcc Cu (space group Fm-3m)."], "values": {"formation energy": -0.102}, "volume_above_measured_percent": 5.9, "vCPU_hours": 0.037, "longest_run": "Our DFT code, RPBE relaxation (4 atoms, 4,000 k-points, 5 steps): 8 s on 4 vCPUs (AMD EPYC)"}], "GGAs with dispersion forces": [{"method": "BEEF-vdW", "program": "VASP 6.6.1", "values": {"formation energy": -0.102}, "volume_above_measured_percent": 5.7, "notes_on_the_results": {"notes": ["Its formation energy is from fcc Pd (space group Fm-3m, ferromagnetic in BEEF-vdW, unlike the real metal) and fcc Cu (space group Fm-3m)."]}}, {"method": "optB86b-vdW", "program": "VASP 6.6.1", "values": {"formation energy": -0.102}, "volume_above_measured_percent": -0.1, "notes_on_the_results": {"notes": ["Its formation energy is from fcc Pd (space group Fm-3m, ferromagnetic in optB86b-vdW, unlike the real metal) and fcc Cu (space group Fm-3m)."]}}, {"method": "optB88-vdW", "program": "VASP 6.6.1", "values": {"formation energy": -0.106}, "volume_above_measured_percent": 2.3, "notes_on_the_results": {"notes": ["Its formation energy is from fcc Pd (space group Fm-3m, ferromagnetic in optB88-vdW, unlike the real metal) and fcc Cu (space group Fm-3m)."]}}, {"method": "PBE+D3", "program": "our DFT code", "values": {"formation energy": -0.091}, "volume_above_measured_percent": -2.5, "vCPU_hours": 0.032, "longest_run": "Our DFT code, PBE+D3 relaxation (4 atoms, 4,394 k-points, 2 steps): 6 s on 4 vCPUs (AMD EPYC)"}, {"method": "rev-vdW-DF2", "program": "VASP 6.6.1", "values": {"formation energy": -0.103}, "volume_above_measured_percent": 0.4, "notes_on_the_results": {"notes": ["Its formation energy is from fcc Pd (space group Fm-3m, ferromagnetic in rev-vdW-DF2, unlike the real metal) and fcc Cu (space group Fm-3m)."]}}, {"method": "revPBE+D3", "program": "our DFT code", "values": {"formation energy": -0.086}, "volume_above_measured_percent": -4.9, "vCPU_hours": 0.036, "longest_run": "Our DFT code, revPBE+D3 relaxation (4 atoms, 4,394 k-points, 4 steps): 8 s on 4 vCPUs (AMD EPYC)"}, {"method": "rVV10", "program": "VASP 6.6.1", "values": {"formation energy": -0.094}, "volume_above_measured_percent": 4.4, "notes_on_the_results": {"notes": ["Its formation energy is from fcc Pd (space group Fm-3m, ferromagnetic in rVV10, unlike the real metal) and fcc Cu (space group Fm-3m)."]}}, {"method": "vdW-DF-cx", "program": "VASP 6.6.1", "values": {"formation energy": -0.101}, "volume_above_measured_percent": -1.7}, {"method": "vdW-DF2", "program": "VASP 6.6.1", "values": {"formation energy": -0.102}, "volume_above_measured_percent": 13.6, "notes_on_the_results": {"notes": ["Its formation energy is from fcc Pd (space group Fm-3m, ferromagnetic in vdW-DF2, unlike the real metal) and fcc Cu (space group Fm-3m)."]}}, {"method": "vdW-DF3-opt2", "program": "VASP 6.6.1", "values": {"formation energy": -0.103}, "volume_above_measured_percent": 0.0, "notes_on_the_results": {"notes": ["Its formation energy is from fcc Pd (space group Fm-3m, ferromagnetic in vdW-DF3-opt2, unlike the real metal) and fcc Cu (space group Fm-3m)."]}}, {"method": "BEEF-vdW, with its ensemble's spread", "program": "VASP 6.6.1", "relaxed_again_from": "r²SCAN", "uncertainty_of_the_calculation": {"formation energy": 0.02}, "values": {"formation energy": -0.102}}], "meta-GGAs": [{"method": "LAK", "program": "VASP 6.6.1", "notes": ["Its formation energy is from fcc Pd (space group Fm-3m, ferromagnetic in LAK, unlike the real metal) and fcc Cu (space group Fm-3m)."], "values": {"formation energy": -0.092}, "volume_above_measured_percent": 6.5}, {"method": "MS2", "program": "VASP 6.6.1", "values": {"formation energy": -0.089}, "volume_above_measured_percent": -2.9, "notes_on_the_results": {"notes": ["Its formation energy is from fcc Pd (space group Fm-3m, ferromagnetic in MS2, unlike the real metal) and fcc Cu (space group Fm-3m)."]}}, {"method": "OFR2", "program": "VASP 6.6.1", "notes": ["In our tests this functional took one or more elements, which it isn't run on, to energies that seem too low by over 0.1 eV per atom. A compound could do the same."], "values": {"formation energy": -0.096}, "volume_above_measured_percent": -3.0, "notes_on_the_results": {"notes": ["Its formation energy is from fcc Pd (space group Fm-3m, ferromagnetic in OFR2, unlike the real metal) and fcc Cu (space group Fm-3m)."]}}, {"method": "revTPSS", "program": "VASP 6.6.1", "notes": ["In our tests this functional took one or more elements, which it isn't run on, to energies that seem too low by over 0.1 eV per atom. A compound could do the same."], "values": {"formation energy": -0.093}, "volume_above_measured_percent": -3.2, "notes_on_the_results": {"notes": ["Its formation energy is from fcc Pd (space group Fm-3m, ferromagnetic in revTPSS, unlike the real metal) and fcc Cu (space group Fm-3m)."]}}, {"method": "r²SCAN", "program": "our DFT code", "values": {"formation energy": -0.099, "cohesive energy": 4.04}, "volume_above_measured_percent": -1.4, "vCPU_hours": 0.039, "longest_run": "Our DFT code, r²SCAN relaxation (4 atoms, 4,394 k-points, 4 steps): 9 s on 4 vCPUs (AMD EPYC)", "notes_on_the_results": {"notes": ["Its formation energy is from fcc Pd (space group Fm-3m, ferromagnetic in r²SCAN, unlike the real metal; the moments lower it by about 10 meV per atom) and fcc Cu (space group Fm-3m)."]}}, {"method": "r²SCAN", "program": "VASP 6.6.1", "values": {"formation energy": -0.1, "cohesive energy": 4.04}, "volume_above_measured_percent": -1.5, "notes_on_the_results": {"notes": ["Its formation energy is from fcc Pd (space group Fm-3m, ferromagnetic in r²SCAN, unlike the real metal; the moments lower it by about 10 meV per atom) and fcc Cu (space group Fm-3m)."]}}, {"method": "r²SCAN", "program": "ABINIT 10.8.3", "values": {"formation energy": -0.096}, "volume_above_measured_percent": -0.9, "notes_on_the_results": {"notes": ["Its formation energy is from fcc Pd (space group Fm-3m, ferromagnetic in r²SCAN, unlike the real metal; the moments lower it by about 10 meV per atom) and fcc Cu (space group Fm-3m)."]}}, {"method": "r²SCAN+D3", "program": "our DFT code", "values": {"formation energy": -0.095}, "volume_above_measured_percent": -3.5, "vCPU_hours": 0.039, "longest_run": "Our DFT code, r²SCAN+D3 relaxation (4 atoms, 4,394 k-points, 4 steps): 9 s on 4 vCPUs (AMD EPYC)", "notes_on_the_results": {"notes": ["Its formation energy is from fcc Pd (space group Fm-3m, ferromagnetic in r²SCAN+D3, unlike the real metal; the moments lower it by about 10 meV per atom) and fcc Cu (space group Fm-3m)."]}}, {"method": "r²SCAN+D4", "program": "our DFT code", "values": {"formation energy": -0.094}, "volume_above_measured_percent": -2.6, "vCPU_hours": 0.033, "longest_run": "Our DFT code, r²SCAN+D4 relaxation (4 atoms, 4,394 k-points, 2 steps): 7 s on 4 vCPUs (AMD EPYC)", "notes_on_the_results": {"notes": ["Its formation energy is from fcc Pd (space group Fm-3m, ferromagnetic in r²SCAN+D4, unlike the real metal; the moments lower it by about 10 meV per atom) and fcc Cu (space group Fm-3m)."]}}, {"method": "r²SCAN+rVV10", "program": "our DFT code", "values": {"formation energy": -0.096, "cohesive energy": 4.31}, "volume_above_measured_percent": -2.7, "vCPU_hours": 0.059, "longest_run": "Our DFT code, r²SCAN+rVV10 relaxation (4 atoms, 4,394 k-points, 4 steps): 7 s on 16 vCPUs (AMD EPYC)", "notes_on_the_results": {"notes": ["Its formation energy is from fcc Pd (space group Fm-3m, ferromagnetic in r²SCAN+rVV10, unlike the real metal; the moments lower it by about 10 meV per atom) and fcc Cu (space group Fm-3m)."]}}, {"method": "r²SCAN-L", "program": "VASP 6.6.1", "notes": ["In our tests this functional took one or more elements, which it isn't run on, to energies that seem too low by over 0.1 eV per atom. A compound could do the same."], "values": {"formation energy": -0.095}, "volume_above_measured_percent": 0.7, "notes_on_the_results": {"notes": ["Its formation energy is from fcc Pd (space group Fm-3m, ferromagnetic in r²SCAN-L, unlike the real metal) and fcc Cu (space group Fm-3m)."]}}, {"method": "SCAN", "program": "VASP 6.6.1", "notes": ["Its formation energy is from fcc Pd (space group Fm-3m, ferromagnetic in SCAN, unlike the real metal) and fcc Cu (space group Fm-3m)."], "values": {"formation energy": -0.101}, "volume_above_measured_percent": -2.3}], "hybrid functionals": [{"method": "B3LYP", "program": "our DFT code", "values": {"formation energy": -0.158}, "volume_above_measured_percent": 7.2, "vCPU_hours": 1.2, "longest_run": "Our DFT code, B3LYP relaxation (4 atoms, 500 k-points, 7 steps): 1.8 min on 16 vCPUs (AMD EPYC)", "notes_on_the_results": {"notes": ["Its formation energy is from fcc Pd (space group Fm-3m, ferromagnetic in the lowest state that our search found in B3LYP, unlike the real metal) and fcc Cu (space group Fm-3m)."]}}, {"method": "HSE06", "program": "our DFT code", "notes": ["Its formation energy is from fcc Pd (space group Fm-3m, ferromagnetic in the lowest state that our search found in HSE06, unlike the real metal; the moments lower it by about 50 meV per atom) and fcc Cu (space group Fm-3m)."], "values": {"formation energy": -0.149}, "volume_above_measured_percent": 1.8, "vCPU_hours": 1.1, "longest_run": "Our DFT code, HSE06 relaxation (4 atoms, 500 k-points, 6 steps): 1.9 min on 16 vCPUs (Intel Xeon)"}, {"method": "HSE06+D3", "program": "our DFT code", "values": {"formation energy": -0.14}, "volume_above_measured_percent": -4.5, "vCPU_hours": 0.71, "longest_run": "Our DFT code, HSE06+D3 relaxation (4 atoms, 500 k-points, 4 steps): 55 s on 16 vCPUs (Intel Xeon)", "notes_on_the_results": {"notes": ["Its formation energy is from fcc Pd (space group Fm-3m, ferromagnetic in the lowest state that our search found in HSE06+D3, unlike the real metal; the moments lower it by about 50 meV per atom) and fcc Cu (space group Fm-3m)."]}}, {"method": "HSEsol", "program": "our DFT code", "values": {"formation energy": -0.144}, "volume_above_measured_percent": -2.1, "vCPU_hours": 1.0, "longest_run": "Our DFT code, HSEsol relaxation (4 atoms, 500 k-points, 4 steps): 84 s on 16 vCPUs (AMD EPYC)", "notes_on_the_results": {"notes": ["Its formation energy is from fcc Pd (space group Fm-3m, ferromagnetic in the lowest state that our search found in HSEsol, unlike the real metal) and fcc Cu (space group Fm-3m)."]}}, {"method": "PBE0", "program": "our DFT code", "values": {"formation energy": -0.156}, "volume_above_measured_percent": 1.8, "vCPU_hours": 2.0, "longest_run": "Our DFT code, PBE0 relaxation (4 atoms, 500 k-points, 6 steps): 4.7 min on 16 vCPUs (Intel Xeon)", "notes_on_the_results": {"notes": ["Its formation energy is from fcc Pd (space group Fm-3m, ferromagnetic in the lowest state that our search found in PBE0, unlike the real metal) and fcc Cu (space group Fm-3m)."]}}, {"method": "r²SCAN0", "program": "our DFT code", "values": {"formation energy": -0.16}, "volume_above_measured_percent": -0.5, "vCPU_hours": 0.96, "longest_run": "Our DFT code, r²SCAN0 single point (4 atoms, 500 k-points, spin-polarised): 79 s on 16 vCPUs (Intel Xeon)", "notes_on_the_results": {"notes": ["Its formation energy is from fcc Pd (space group Fm-3m, ferromagnetic in the lowest state that our search found in r²SCAN0, unlike the real metal) and fcc Cu (space group Fm-3m)."]}}, {"method": "r²SCANh", "program": "our DFT code", "values": {"formation energy": -0.122}, "volume_above_measured_percent": -1.2, "vCPU_hours": 1.0, "longest_run": "Our DFT code, r²SCANh relaxation (4 atoms, 500 k-points, 4 steps): 75 s on 16 vCPUs (Intel Xeon)", "notes_on_the_results": {"notes": ["Its formation energy is from fcc Pd (space group Fm-3m, ferromagnetic in the lowest state that our search found in r²SCANh, unlike the real metal) and fcc Cu (space group Fm-3m)."]}}], "the RPA": [{"method": "RPA", "program": "VASP 6.6.1", "structure_from": "r²SCAN", "uncertainty_of_the_calculation": {"formation energy": 0.03, "cohesive energy": 0.09}, "notes": ["The RPA's orbitals, r²SCAN's and not PBEsol's, were chosen here partly because they matched measured energies and volumes slightly better, in tests that may have included this crystal."], "values": {"formation energy": -0.14, "cohesive energy": 3.47}}]}, "without_a_value": [{"methods": ["AFQMC on cohesion, on r²SCAN in our DFT code"], "why": "Our set-up doesn't run it: This set-up of AFQMC has no energy for a free atom of Pd."}, {"methods": ["diffusion Monte Carlo on cohesion, on r²SCAN in our DFT code"], "why": "Our set-up doesn't run it: As it's set up here, diffusion Monte Carlo takes only an insulator without moments, and this crystal isn't one."}]}